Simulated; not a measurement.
{"property": "charge levels of a point defect", "host": "monoclinic HfO₂", "formula": "HfO2", "space_group": "P2_1/c", "defect": "C on a site of O", "symbol": "C_O", "method": "The defects' values and the gaps are calculated by DFT, and not measured. The main ones are the hybrid HSE06's, with PBE0's and r²SCAN's beside them where those were obtained. The program is the DFT code, a plane-wave PAW code, at 420 eV, with one mean-value k-point in each supercell. In every functional the cell is held at r²SCAN's lattice, and the host's sites and the distances between them are r²SCAN's. At each charge r²SCAN relaxed many starts in the small cell (sites, bonds made or broken, spins and random moves), and the best of those in the main cell. HSE06 then relaxed the best few at the charges that might be stable, with further starts where a carrier might settle on one atom. PBE0, whose gap is wider, relaxed HSE06's lowest states again. Charged cells have Kumagai and Oba's correction (Phys. Rev. B 89, 195205), by our own code, with the static permittivity. Band edges are the perfect crystal's in the same functional, a hybrid's from a coarse mesh plus r²SCAN's change to a fine one, and they aren't shifted to the measured gap. As a check of the size, r²SCAN's lowest structures were relaxed again in the large cell. There is no spin–orbit coupling, dispersion term or vibrational energy. Each run's spin is collinear and fixed. Open shells with no net spin were tried only on dangling bonds in a covalent crystal, or where some moments had turned over by themselves. Holes on separate anions were mostly tried only with parallel spins, so their net spin is undecided.", "known_error": "Against 60 measured levels of pairs, most of them in Si and none a deep one in an oxide, this method's HSE06 missed by 0.09 eV on average and by at most 0.42, so close levels or spins may be in the wrong order, and 14 of the 60 came out metastable or at or beyond a band's edge. Against 18 measured binding energies HSE06 missed by 0.21 eV on average and by at most 0.74, nearly always binding too strongly. Other functionals' values weren't checked against measurements. Levels in wide-gap oxides and nitrides are probably less sure, since they move with the share of exact exchange. The large cell moved about 95% of r²SCAN's levels and bindings by 0.09 eV or less, though it tends to move a layered host's further. Searching 61 defects again, with three times the random moves, found a lower state in HSE06 for 5 of them, by 0.2 to 0.5 eV, and at 7 of 183 stable charges.", "definitions": "Each charge has the lowest sites, shape and spin that were found for it, so a level may join states on unlike sites. Levels are thermodynamic. Stable charges, structures and unlabelled values are HSE06's. A level at or just beyond an edge is of a localised state, and may lie inside the real gap, above all where HSE06's is too narrow. Another functional's values are for the same charges, from its own valence band, and may lie outside its own gap. They're left out where no such state was obtained in it, or its lowest isn't counted. A state isn't counted if a carrier has over 30% of its weight spread on the far half of the atoms, so shallow, hydrogen-like levels are missing, and such a donor or acceptor shows as charged across the gap. Nor is one in which the host breaks down at an extreme charge, by joining its anions with more holes than the parts bring or by further atoms leaving their sites, though most that have a milder charge's shape do count, as do most pairs with v_O at +2. Such states weren't searched in full. A state's energy is its cell's less the perfect cell's, with its electrons exchanged at the valence band's top and no reservoir for its atoms. Its nearest atoms are in Å from its middle. An atom's moment is the spin in its share of the cell, which can be a neighbour's dangling bond's. A small v is a vacancy.", "notes_with_values_in_HSE06_unless_they_name_another_method": ["Some of these results are doubtful; see the notes after them."], "band_gap_eV": {"HSE06": 5.69, "PBE0": 6.45, "r2SCAN": 4.59}, "stable_charges_in_HSE06": [6, 4, 3, 1, -2], "charge_transition_levels": [{"transition": "(+6/+4)", "above_valence_band_eV": {"HSE06": 2.06, "PBE0": 2.44, "r2SCAN": 1.26, "r2SCAN_in_the_large_cell": 1.26}, "below_conduction_band_in_HSE06_eV": 3.62}, {"transition": "(+4/+3)", "above_valence_band_eV": {"HSE06": 2.62, "PBE0": 3.0, "r2SCAN": 1.74, "r2SCAN_in_the_large_cell": 1.76}, "below_conduction_band_in_HSE06_eV": 3.07}, {"transition": "(+3/+1)", "above_valence_band_eV": {"HSE06": 2.87, "PBE0": 3.25, "r2SCAN": 2.06, "r2SCAN_in_the_large_cell": 2.05}, "below_conduction_band_in_HSE06_eV": 2.82}, {"transition": "(+1/-2)", "above_valence_band_eV": {"HSE06": 2.97, "PBE0": 3.36, "r2SCAN": 2.19, "r2SCAN_in_the_large_cell": 2.2}, "below_conduction_band_in_HSE06_eV": 2.72}], "levels_of_metastable_charges_between": [{"transition": "(+6/+5)", "above_valence_band_eV": {"HSE06": 2.76, "r2SCAN": 1.94}, "below_conduction_band_in_HSE06_eV": 2.93}, {"transition": "(+5/+4)", "above_valence_band_eV": {"HSE06": 1.36, "r2SCAN": 0.58}, "below_conduction_band_in_HSE06_eV": 4.32}, {"transition": "(+3/+2)", "above_valence_band_eV": {"HSE06": 2.95, "PBE0": 3.33, "r2SCAN": 2.12, "r2SCAN_in_the_large_cell": 2.11}, "below_conduction_band_in_HSE06_eV": 2.74}, {"transition": "(+2/+1)", "above_valence_band_eV": {"HSE06": 2.79, "PBE0": 3.17, "r2SCAN": 1.99, "r2SCAN_in_the_large_cell": 1.99}, "below_conduction_band_in_HSE06_eV": 2.9}, {"transition": "(+1/0)", "above_valence_band_eV": {"HSE06": 3.08, "PBE0": 3.48, "r2SCAN": 2.31, "r2SCAN_in_the_large_cell": 2.32}, "below_conduction_band_in_HSE06_eV": 2.61}, {"transition": "(0/-1)", "above_valence_band_eV": {"HSE06": 2.87, "PBE0": 3.24, "r2SCAN": 1.99, "r2SCAN_in_the_large_cell": 2.0}, "below_conduction_band_in_HSE06_eV": 2.82}, {"transition": "(-1/-2)", "above_valence_band_eV": {"HSE06": 2.96, "PBE0": 3.36, "r2SCAN": 2.26, "r2SCAN_in_the_large_cell": 2.28}, "below_conduction_band_in_HSE06_eV": 2.73}], "states": [{"method": "HSE06", "charge": 6, "stable_for_fermi_levels_eV": [0.0, 2.06], "net_spin_μB": 0, "structure": "One O lies between the sites, with 1 C at 1.26 Å, 3 Hf at 2.14 to 2.87 Å and 5 O at 2.19 to 2.74 Å. One C lies between the sites, with 3 O at 1.26 to 1.28 Å and 1 Hf at 2.51 Å. A 3-fold site of O is empty, 1.00 Å from the O and 2.03 Å from the C. A 3-fold site of O is empty, 1.97 Å from the O and 2.38 Å from the C. The two empty sites are 2.83 Å apart. Those two atoms are 1.26 Å apart.", "energy_eV": {"HSE06": 307.442}, "of_which_Kumagai_Oba_correction_eV": 3.263, "nearest_atoms": ["O -0.04 -0.32 -0.02", "C 0.13 0.30 -1.11", "O 0.06 -0.32 -2.21", "O 0.50 1.52 -1.14", "O 2.18 1.71 1.82", "Hf -1.89 0.23 0.91", "Hf 1.55 -2.41 0.37", "Hf 0.99 0.55 3.08", "Hf 1.56 3.04 0.31", "Hf -1.21 -2.17 -1.88", "O 0.61 -2.87 -1.46", "O -2.54 -0.90 -0.79", "O -0.74 -0.42 2.46", "Hf 2.23 0.68 -2.42", "O 2.51 -0.77 -0.89", "O -0.29 3.72 0.04", "O 0.18 -3.71 1.08", "O -0.22 2.08 3.60", "O -2.17 1.67 -0.59", "O 2.02 -0.92 1.76", "O -2.14 -3.50 -0.65"]}, {"method": "HSE06", "charge": 5, "stable_for_fermi_levels_eV": null, "net_spin_μB": 1, "structure": "One C lies between the sites, with 3 O at 1.35 to 1.36 Å and 3 Hf at 2.57 to 2.72 Å. A 3-fold site of O is empty, 2.49 Å from the C. Its largest moments, in μB, are 0.57 on C, 0.10 on O and 0.10 on O.", "energy_eV": {"HSE06": 310.201}, "of_which_Kumagai_Oba_correction_eV": 2.313}, {"method": "HSE06", "charge": 4, "stable_for_fermi_levels_eV": [2.06, 2.62], "net_spin_μB": 0, "structure": "One C lies between the sites, with 2 O at 1.29 to 1.31 Å and 2 Hf at 2.39 to 2.62 Å. A 3-fold site of O is empty, 2.13 Å from the C.", "energy_eV": {"HSE06": 311.565}, "of_which_Kumagai_Oba_correction_eV": 1.527, "nearest_atoms": ["C 0.08 0.89 -0.58", "O 0.27 0.08 -1.57", "O 0.67 2.04 -0.82", "Hf -1.32 0.78 1.35", "Hf 1.85 -2.04 0.90", "O -2.19 -0.48 -0.26", "Hf -0.96 -1.76 -1.39", "O 0.85 -2.46 -0.92", "O -0.37 -0.24 2.88", "O -2.00 2.16 -0.12", "O 0.39 1.89 1.73", "Hf 2.37 1.04 -1.85", "O 0.43 -3.31 1.59", "O -1.45 2.17 -2.71", "O 2.31 -0.51 2.22", "O -1.89 -3.09 -0.13", "O 2.74 -0.42 -0.36"], "next_state_found": {"method": "HSE06", "higher_by_eV": {"HSE06": 0.2}, "net_spin_μB": 0, "structure": "One C lies between the sites, with 2 O at 1.29 to 1.31 Å and 4 Hf at 2.52 to 2.82 Å. A 3-fold site of O is empty, 1.16 Å from the C. Of the host's other atoms, these have drawn apart: Hf–O from 2.14 to 3.01 Å and Hf–O from 2.14 to 2.84 Å."}}, {"method": "HSE06", "charge": 3, "stable_for_fermi_levels_eV": [2.62, 2.87], "net_spin_μB": 1, "structure": "One C lies between the sites, with 2 O at 1.38 to 1.39 Å and 3 Hf at 2.31 to 2.63 Å. A 3-fold site of O is empty, 1.04 Å from the C. Of the host's other atoms, these have drawn apart: Hf–O from 2.14 to 3.10 Å. Its largest moments, in μB, are 0.54 on C, 0.11 on O and 0.10 on O.", "energy_eV": {"HSE06": 314.186}, "of_which_Kumagai_Oba_correction_eV": 0.801, "nearest_atoms": ["C -0.24 -0.43 0.16", "O -0.18 -0.59 1.53", "O -0.42 -1.61 -0.56", "Hf -1.57 1.53 -0.45", "Hf 1.08 1.21 1.73", "Hf 1.68 -1.10 -0.92", "O 2.52 0.00 0.69", "O -0.71 2.08 1.41", "O -2.67 -0.06 0.76", "O 0.67 -0.38 -2.61", "O -0.26 2.89 -1.16", "O -2.15 0.07 -1.87", "O 2.05 2.60 0.53", "Hf -2.04 -1.58 2.14"], "next_state_found": {"method": "HSE06", "higher_by_eV": {"HSE06": 0.22}, "net_spin_μB": 1, "structure": "One C lies between the sites, with 2 O at 1.38 to 1.40 Å and 2 Hf at 2.31 to 2.41 Å. A 3-fold site of O is empty, 1.10 Å from the C. Its largest moments, in μB, are 0.59 on C, 0.10 on O and 0.10 on O."}}, {"method": "HSE06", "charge": 2, "stable_for_fermi_levels_eV": null, "net_spin_μB": 0, "structure": "One C lies 0.80 Å from a 3-fold site of O, with 1 O at 1.30 Å and 3 Hf at 2.19 to 2.75 Å.", "energy_eV": {"HSE06": 317.135}, "of_which_Kumagai_Oba_correction_eV": 0.365}, {"method": "HSE06", "charge": 1, "stable_for_fermi_levels_eV": [2.87, 2.97], "net_spin_μB": 1, "structure": "One C lies 0.85 Å from a 3-fold site of O, with 1 O at 1.46 Å and 2 Hf at 2.14 to 2.20 Å. Its largest moments, in μB, are 0.71 on C.", "energy_eV": {"HSE06": 319.92}, "of_which_Kumagai_Oba_correction_eV": 0.094, "nearest_atoms": ["C 0.00 0.00 0.00", "O -0.16 -0.55 1.34", "Hf -1.30 -1.69 -0.19", "Hf 1.84 1.09 -0.49", "O 2.50 -0.43 0.85", "O 0.52 -2.67 0.16", "O 0.66 2.68 0.11", "O -2.22 -0.53 -1.78", "O -2.72 -0.45 0.88", "Hf -0.76 0.66 -2.78"], "next_state_found": {"method": "HSE06", "higher_by_eV": {"HSE06": 0.14}, "net_spin_μB": 1, "structure": "One C lies 0.95 Å from a 3-fold site of O, with 1 O at 1.43 Å and 3 Hf at 2.21 to 2.38 Å. Its largest moments, in μB, are 0.65 on C."}}, {"method": "HSE06", "charge": 0, "stable_for_fermi_levels_eV": null, "net_spin_μB": 0, "structure": "One C lies 0.37 Å from a 4-fold site of O, with 1 O at 1.57 Å and 4 Hf at 2.11 to 2.28 Å. Of the host's other atoms, these have drawn together: Hf–O from 3.57 to 2.89 Å. Of the host's other atoms, these have drawn apart: Hf–O from 2.05 to 2.68 Å.", "energy_eV": {"HSE06": 322.999}, "of_which_Kumagai_Oba_correction_eV": 0}, {"method": "HSE06", "charge": -1, "stable_for_fermi_levels_eV": null, "net_spin_μB": 1, "structure": "One C lies on a 4-fold site of O, with 4 Hf at 2.14 to 2.27 Å and 4 O at 2.66 to 2.69 Å. Its largest moments, in μB, are 0.69 on C.", "energy_eV": {"HSE06": 325.864}, "of_which_Kumagai_Oba_correction_eV": 0.09}, {"method": "HSE06", "charge": -2, "stable_for_fermi_levels_eV": [2.97, 5.69], "net_spin_μB": 0, "structure": "One C lies on a 4-fold site of O, with 4 Hf at 2.09 to 2.15 Å and 2 O at 2.63 to 2.68 Å.", "energy_eV": {"HSE06": 328.825}, "of_which_Kumagai_Oba_correction_eV": 0.359, "nearest_atoms": ["C 0.00 0.00 0.00", "Hf 0.61 1.43 1.41", "Hf -1.53 -1.08 0.97", "Hf 1.02 -1.48 -1.12", "Hf -1.09 1.00 -1.56", "O -2.44 -0.41 -0.87", "O -0.53 2.62 -0.21", "O 0.45 -0.09 -2.69", "O -0.46 -0.08 2.72", "O -0.51 -2.76 -0.17", "O 2.39 0.38 1.74"]}], "search": {"charges_tried": [-4, -3, -2, -1, 0, 1, 2, 3, 4, 5, 6, 7, 8], "r2SCAN_relaxations_in_the_small_cell": 1036, "r2SCAN_relaxations_in_the_main_cell": 82, "HSE06_relaxations": 36}, "host_crystal": {"lattice": "relaxed in r²SCAN", "primitive_cell_Å": ["5.1140 0.0000 -0.0063", "0.0000 5.1815 0.0000", "-0.8642 0.0000 5.2243"], "atoms_Å": ["Hf 0.8923 0.2168 1.5230", "Hf 3.3574 4.9648 3.6950", "Hf 3.7896 2.8075 1.0828", "Hf 0.4602 2.3740 4.1351", "O -0.1845 3.8465 2.7241", "O 4.4343 1.3350 2.4938", "O 4.0022 1.2557 5.1060", "O 0.2476 3.9258 0.1120", "O 1.6318 0.8613 3.4243", "O 2.6180 4.3202 1.7937", "O 2.1859 3.4521 4.4058", "O 2.0639 1.7294 0.8121"], "static_permittivity_in_r2SCAN_xx_yy_zz": [19.8, 18.3, 15.0], "supercells": {"small": {"atoms": 96, "nearest_image_Å": 10.6}, "main": {"atoms": 144, "nearest_image_Å": 12.4, "matrix": [[-1, 2, -1], [1, 2, 1], [2, -1, -1]], "k_point": [0.23, -0.23, -0.208]}, "large": {"atoms": 288, "nearest_image_Å": 15.9}}}, "notes_on_the_results": {"notes_with_values_in_HSE06_unless_they_name_another_method": ["C_O(+6) has more of the host's atoms off their sites than at -2, so its further carriers may be held by the rearranged host as much as by the defect.", "C_O(+6) has a charge correction of 3.3 eV, so its energy is less sure.", "C_O(+6) fits a point charge poorly, so its correction may be off by 0.2 eV, by a rough estimate.", "In HSE06 the host traps a hole by itself, 0.10 eV from the band's edge, so a further one that a defect holds no more than 0.05 eV deeper isn't counted."]}, "run_times": ["search of many r²SCAN relaxations, four at a time, in the small cell, 13 runs (96 atoms): 1,374 to 9,165 s each on 16 vCPUs (AMD EPYC).", "r²SCAN relaxation, in the main cell, 83 runs: 70 to 696 s each on 8 vCPUs (AMD EPYC, Intel Xeon).", "HSE06 band edges, in the primitive cell (12 atoms): 17 s on 32 vCPUs (AMD EPYC).", "r²SCAN band edges, in the primitive cell, 2 runs (12 atoms): 8 to 42 s each on 32 vCPUs (AMD EPYC).", "HSE06 relaxation, in the main cell, 37 runs: 7 to 23 s each on one H100.", "r²SCAN relaxation, in the large cell: 94 s on 32 vCPUs (AMD EPYC).", "r²SCAN relaxation, in the large cell, 8 runs: 7 to 13 s each on one H100.", "PBE0 relaxation, in the main cell, 9 runs: 7 to 16 s each on one H100.", "PBE0 band edges, in the primitive cell (12 atoms): 15 s on 32 vCPUs (AMD EPYC)."]}